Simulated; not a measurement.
{"material": "Zn0.67Mg0.33O with Si on 2.08% of the cation sites and compensating vacancies on 2.08% of the cation sites, stress-free", "wanted": "its permittivity, stiffness and piezoelectric constants", "series": ["Zn0.67Mg0.33O with 1 X on cation sites and 1 cation vacancy, in a cell of 48 formula units, stress-free: the element X changes", "Zn0.67Mg0.33O with n Si on cation sites and n cation vacancies, in a cell of 48 formula units, stress-free: the number n changes"], "method": "Plane-wave PAW DFT in our DFT code, at 0 K, in a neutral periodic cell of 48 formula units, Zn30Mg16SiO48, with a smooth cutoff centred at 570 eV (510 in HSE06). Structures were searched with the learned potential PET-MAD, and relaxed on the forces of r²SCAN+rVV10. The cations are in one fixed quasi-random arrangement. Vacancies and guest anions are on the lowest sites that a search of the stress-free phase found. The cell's a and c are relaxed, and it keeps its hexagonal shape. Values in r²SCAN, PBEsol, LDA and HSE06 are each relaxed again in that functional, on its own lattice. Gaps are between the last filled and the first empty level on four k-points that include Γ, after a search for lower electronic states. Optical permittivities and Born charges are by perturbation theory, on k-points that our DFT code refines. The ions' harmonic response, the stiffness and the Berry phases are by finite differences on a shifted 2×2×2 k-mesh, and in HSE06 on those four points.", "definitions": "Permittivities are relative and at fixed strain, stiffnesses are at fixed field, and piezoelectric constants are the proper ones. All are those of one domain, with no part from moving walls, hopping defects or a change of phase. Axis 3 is c, from a cation to the anion that it bonds along c, and the tensors are averaged about it. d33f = e33/C33 and e31f = e31 − e33·C13/C33 are a clamped film's, kt² = e33²/(e33² + ε₀·ε33·C33), and the sound speed is the longitudinal one at open circuit. The effective polar frequency is that at which one vibration with all the Born charges' strength would give the ions' part of the permittivity. The shifts are means along axis 3, for a field or a strain along it, and linearity is tested only there. Coordinations are Hoppe's effective ones.", "known_errors": ["Mean errors of r²SCAN+rVV10 against measurements at room temperature, with marks that were set beforehand: undoped wurtzites' stiffness, 5% on 15 values (mark 10%); undoped wurtzites' piezoelectric constants, 17% on 6 values (mark 20%); undoped wurtzites' static permittivity, 8% on 5 values (mark 15%); d33 in wurtzite alloys other than AlScN, 57% on 4 values (mark 30%), which misses; their gain in d33, 37% on 6 changes with doping (mark 50%); wurtzites' optical permittivity, 12% on 11 values (mark 10%) and 37% on 5 changes with doping (mark 50%), which misses.", "For ZnO and its alloys alone, the sizes were off by these amounts: static permittivity +12 to +18% (2 values); constants e +9 to +43% (3 values); constants d +71 to +122% (2 values); stiffness −19 to +14% (5 values); optical permittivity +13 to +20% (7 values).", "Most alloys' measured values are films' or resonators', and laboratories differ by up to about half, so that error may not all be the method's. Strained films, GaN's piezoelectric constants and hosts other than AlN, GaN and ZnO weren't checked against measurements.", "Against denser k-meshes, in three alloys, the semilocal permittivities, stiffnesses and e33 moved by 0.2% at most, and the shears' e by under 2%.", "In 8 polar cells VASP, along our DFT code's patterns of shifts, differed on average by 12.6% in the ions' part of ε33, 1.2% in e33 and 0.3% in C33.", "In 12 nitride alloys, the standard deviation between two or three quasi-random arrangements was 0 to 8% in e33, 1 to 12% in d33f and 0 to 5% in ε33."], "phases": {"wurtzite": {"static_permittivity_33": {"r²SCAN+rVV10": 8.59, "r²SCAN": 8.67, "PBEsol": 9.4, "LDA": 8.88, "HSE06": 8.41}, "static_permittivity_11": {"r²SCAN+rVV10": 7.59, "r²SCAN": 7.69, "PBEsol": 8.39, "LDA": 7.93, "HSE06": 7.41}, "optical_permittivity_33": {"r²SCAN+rVV10": 3.67, "r²SCAN": 3.64, "PBEsol": 4.13, "LDA": 4.04, "HSE06": 3.34}, "optical_permittivity_11": {"r²SCAN+rVV10": 3.61, "r²SCAN": 3.58, "PBEsol": 4.04, "LDA": 3.96, "HSE06": 3.28}, "e33_C_per_m2": {"r²SCAN+rVV10": 1.48, "r²SCAN": 1.42, "PBEsol": 1.41, "LDA": 1.47, "HSE06": 1.35}, "e31_C_per_m2": {"r²SCAN+rVV10": -0.66, "r²SCAN": -0.62, "PBEsol": -0.62, "LDA": -0.68, "HSE06": -0.56}, "e15_C_per_m2": {"r²SCAN+rVV10": -0.48, "r²SCAN": -0.45, "PBEsol": -0.45, "LDA": -0.49, "HSE06": -0.4}, "d33_pm_per_V": {"r²SCAN+rVV10": 16.8, "r²SCAN": 15.3, "PBEsol": 16.1, "LDA": 16.2, "HSE06": 13.5}, "d31_pm_per_V": {"r²SCAN+rVV10": -7.8, "r²SCAN": -7.1, "PBEsol": -7.6, "LDA": -7.7, "HSE06": -6.1}, "d15_pm_per_V": {"r²SCAN+rVV10": -11.7, "r²SCAN": -10.7, "PBEsol": -11.8, "LDA": -12.4, "HSE06": -9.0}, "d33f_pm_per_V": {"r²SCAN+rVV10": 8.18, "r²SCAN": 7.83, "PBEsol": 8.08, "LDA": 7.76, "HSE06": 7.43}, "e31f_C_per_m2": {"r²SCAN+rVV10": -1.47, "r²SCAN": -1.37, "PBEsol": -1.37, "LDA": -1.48, "HSE06": -1.23}, "thickness_coupling_kt2_percent": {"r²SCAN+rVV10": 13.7, "r²SCAN": 12.6, "PBEsol": 12.0, "LDA": 12.6, "HSE06": 11.9}, "C33_GPa": {"r²SCAN+rVV10": 181, "r²SCAN": 181, "PBEsol": 174, "LDA": 189, "HSE06": 182}, "C11_GPa": {"r²SCAN+rVV10": 190, "r²SCAN": 188, "PBEsol": 179, "LDA": 194, "HSE06": 191}, "C12_GPa": {"r²SCAN+rVV10": 110, "r²SCAN": 106, "PBEsol": 102, "LDA": 113, "HSE06": 101}, "C13_GPa": {"r²SCAN+rVV10": 100, "r²SCAN": 96, "PBEsol": 93, "LDA": 104, "HSE06": 91}, "C44_GPa": {"r²SCAN+rVV10": 41, "r²SCAN": 42, "PBEsol": 38, "LDA": 40, "HSE06": 45}, "sound_speed_along_c_km_per_s": {"r²SCAN+rVV10": 6.7, "r²SCAN": 6.7, "PBEsol": 6.55, "LDA": 6.72, "HSE06": 6.72}, "gap_eV": {"r²SCAN+rVV10": 1.53, "r²SCAN": 1.56, "PBEsol": 1.0, "LDA": 1.1, "HSE06": 2.7}, "lattice_constants_A": {"r²SCAN+rVV10": [3.237, 5.145], "r²SCAN": [3.247, 5.163], "PBEsol": [3.245, 5.168], "LDA": [3.204, 5.107], "HSE06": [3.256, 5.171]}, "what_explains_them_in_r²SCAN+rVV10": {"c_over_a": 1.589, "mean_u": 0.3834, "least_and_most_buckling_of_a_column_A": [0.47, 0.76], "volume_per_cation_site_A3": 23.35, "density_g_per_cm3": 4.661, "by_element": {"Zn": {"coordination": 3.9, "bond_A": 1.966, "bader_charge_e": 1.28, "born_charge_11_33_e": [2.0, 2.04], "shift_against_O_pm_per_MV_per_cm": 0.33, "shift_against_O_pm_per_percent_of_strain": 1.44}, "Mg": {"coordination": 4.0, "bond_A": 1.961, "bader_charge_e": 1.74, "born_charge_11_33_e": [1.91, 1.98], "shift_against_O_pm_per_MV_per_cm": 0.32, "shift_against_O_pm_per_percent_of_strain": 1.4}, "Si": {"coordination": 4.0, "bond_A": 1.654, "bader_charge_e": 3.3, "born_charge_11_33_e": [3.05, 3.52], "shift_against_O_pm_per_MV_per_cm": 0.22, "shift_against_O_pm_per_percent_of_strain": 0.36}, "O": {"coordination": 3.8, "bond_A": 1.944, "bader_charge_e": -1.45, "born_charge_11_33_e": [-1.95, -2.01]}}, "largest_shear_stress_that_the_held_shape_leaves_GPa": 0.2, "vacancies'_and_guest_anions'_sites": [{"what": "cation vacancy", "bonded_sites": ["O", "O", "O", "O"], "nearest_dopant_A": 3.2}], "effective_polar_frequency_11_33_per_cm": [422, 393], "ions'_part_of_the_permittivity_33": {"linear": 4.91, "between fields of ±1 MV/cm": 4.92}, "with_the_ions_clamped": {"e33_C_per_m2": -0.47, "C33_GPa": 294}, "ions'_part_of_e33_C_per_m2": {"linear": 1.94, "between strains of ±0.5%": 1.94}}}}, "changes": {"from": "ZnO with Mg on 33.3% of the cation sites, stress-free", "the wurtzite phase's static permittivity along c": {"r²SCAN+rVV10": 0.37, "r²SCAN": 0.35, "PBEsol": 0.38, "LDA": 0.39, "HSE06": 0.35, "methods_agree_on_the_sign": "yes"}, "the wurtzite phase's e33, in C/m²": {"r²SCAN+rVV10": 0.03, "r²SCAN": 0.03, "PBEsol": 0.03, "LDA": 0.02, "HSE06": 0.04, "methods_agree_on_the_sign": "yes"}, "the wurtzite phase's d33 with its plane clamped, in pm/V": {"r²SCAN+rVV10": 0.83, "r²SCAN": 0.79, "PBEsol": 0.82, "LDA": 0.74, "HSE06": 0.78, "methods_agree_on_the_sign": "yes"}, "the wurtzite phase's thickness coupling kt², in %": {"r²SCAN+rVV10": 0.9, "r²SCAN": 0.9, "PBEsol": 0.8, "LDA": 0.7, "HSE06": 1.0, "methods_agree_on_the_sign": "yes"}, "the wurtzite phase's C33, in GPa": {"r²SCAN+rVV10": -16, "r²SCAN": -16, "PBEsol": -16, "LDA": -17, "HSE06": -16, "methods_agree_on_the_sign": "yes"}}, "r²SCAN+rVV10_structure_of_the_wurtzite_phase": {"cell_A": [[9.712, 0.0, 0.0], [0.0, 11.215, 0.0], [0.0, 0.0, 10.29]], "fractional_positions": {"Zn": "0.9965 0.9998 0.9967; 0.1683 0.2460 0.0011; 0.9953 0.1608 0.2465; 0.9975 0.0009 0.4950; 0.1673 0.2503 0.4995; 0.0003 0.1681 0.7470; 0.1707 0.4162 0.7545; 0.1545 0.9281 0.2550; 0.0002 0.4918 0.5051; 0.0000 0.6686 0.7534; 0.1664 0.9165 0.7502; 0.3338 0.1638 0.2487; 0.5015 0.4157 0.2533; 0.5010 0.2487 0.5000; 0.3379 0.5001 0.0035; 0.4997 0.7543 0.0000; 0.5051 0.9190 0.2506; 0.4993 0.7494 0.5012; 0.5002 0.9170 0.7473; 0.8325 0.2479 0.9992; 0.6697 0.1613 0.2470; 0.6702 0.9983 0.4918; 0.8330 0.2493 0.4984; 0.6669 0.1672 0.7470; 0.8333 0.4171 0.7547; 0.6637 0.5012 0.0019; 0.6680 0.5001 0.5040; 0.8244 0.7536 0.4967; 0.6680 0.6685 0.7549; 0.8342 0.9177 0.7408", "Mg": "0.1722 0.4140 0.2515; 0.0013 0.5020 0.9977; 0.1635 0.7511 0.0006; 0.1633 0.7502 0.4985; 0.3326 0.9996 0.0012; 0.5012 0.2499 0.0013; 0.3333 0.9990 0.4981; 0.3334 0.1651 0.7497; 0.5010 0.4169 0.7496; 0.3346 0.6675 0.2520; 0.3339 0.5007 0.5033; 0.3324 0.6673 0.7539; 0.6695 0.0003 0.9958; 0.8290 0.4181 0.2499; 0.8379 0.7545 0.0033; 0.6684 0.6701 0.2483", "Si": "0.9996 0.6599 0.2504", "O": "0.0034 0.0031 0.1816; 0.1656 0.2513 0.1928; 0.0011 0.1691 0.4401; 0.1682 0.4191 0.4410; 0.0034 0.0020 0.6903; 0.1690 0.2520 0.6917; 0.0003 0.1690 0.9380; 0.1671 0.4177 0.9482; 0.0056 0.5169 0.2008; 0.1412 0.7286 0.1990; 0.0020 0.6620 0.4122; 0.1674 0.9140 0.4420; 0.0021 0.5008 0.6937; 0.1661 0.7477 0.6884; 0.0007 0.6670 0.9439; 0.1681 0.9141 0.9420; 0.3283 0.9943 0.1928; 0.4983 0.2520 0.1919; 0.3333 0.1658 0.4418; 0.5000 0.4179 0.4463; 0.3322 0.9999 0.6890; 0.4981 0.2512 0.6927; 0.3356 0.1656 0.9410; 0.5006 0.4164 0.9405; 0.3334 0.5020 0.1960; 0.4988 0.7492 0.1927; 0.3290 0.6664 0.4419; 0.4987 0.9149 0.4432; 0.3348 0.5019 0.6939; 0.4996 0.7474 0.6936; 0.3302 0.6684 0.9467; 0.4988 0.9182 0.9385; 0.6510 0.0066 0.1797; 0.8345 0.2554 0.1912; 0.6670 0.1681 0.4401; 0.8344 0.4189 0.4393; 0.6652 0.0013 0.6890; 0.8338 0.2534 0.6900; 0.6666 0.1685 0.9385; 0.8350 0.4195 0.9480; 0.6657 0.5024 0.1939; 0.8587 0.7147 0.1929; 0.6653 0.6646 0.4384; 0.8358 0.9149 0.4564; 0.6679 0.5012 0.6955; 0.8349 0.7458 0.6885; 0.6700 0.6702 0.9487; 0.8330 0.9145 0.9338"}}, "run_times": ["one phase's search with PET-MAD, and its r²SCAN+rVV10 relaxations in our DFT code, 2 runs (95 atoms): 161 to 362 s each on 8 vCPUs (Intel Xeon).", "r²SCAN+rVV10 relaxations and responses to fields and strains, for 1 phase, in our DFT code (95 atoms): 6,730 s on 16 vCPUs (Intel Xeon).", "the phases relaxed again in r²SCAN, in our DFT code, with steps from PET-MAD (95 atoms): 115 s on 8 vCPUs (Intel Xeon).", "r²SCAN relaxations and responses to fields and strains, for 1 phase, in our DFT code (95 atoms): 4,907 s on 16 vCPUs (Intel Xeon).", "the phases relaxed again in PBEsol, in our DFT code, with steps from PET-MAD (95 atoms): 78 s on 8 vCPUs (Intel Xeon).", "PBEsol relaxations and responses to fields and strains, for 1 phase, in our DFT code (95 atoms): 4,815 s on 16 vCPUs (Intel Xeon).", "the phases relaxed again in LDA, in our DFT code, with steps from PET-MAD (95 atoms): 50 s on 8 vCPUs (AMD EPYC).", "LDA relaxations and responses to fields and strains, for 1 phase, in our DFT code (95 atoms): 4,134 s on 16 vCPUs (Intel Xeon).", "HSE06 relaxations and responses to fields and strains, for 1 phase, in our DFT code (95 atoms): 231 s on one H100."]}